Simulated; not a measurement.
{"formula": "BaFe2Se3", "space_group": "Pnma", "property": "the elastic constants, and the bulk, shear and Young's moduli, in HSE06+D3", "method": {"name": "small strains in HSE06, starting from the crystal as relaxed in HSE06+D3", "program": "dft", "run_in": "HSE06+D3", "in_general": "The crystal is relaxed in HSE06, with D3 dispersion if its ground state is in HSE06+D3 or has layers, chains or molecules, and strained slightly along each independent direction, in its magnetic order. Each cell's atoms are relaxed on a coarse k-mesh, and r²SCAN's change of stress on a fine one corrects for that, except in magnetic, correlated or nearly gapless insulators. The moduli are Hill's means at 0 K. The DFT code relaxes the crystal and each strained cell's atoms, and gives the stresses. Our own scripts combine them and fit the constants."}, "caution": "Some of these results are doubtful; see the notes after them.", "values": {"bulk_modulus_in_HSE06+D3_in_GPa": null, "shear_modulus_in_HSE06+D3_in_GPa": null, "Young's_modulus_in_HSE06+D3_in_GPa": null}, "structure": {"cell": {"a": 11.933, "b": 5.375, "c": 9.065}, "sites": [["Ba", "4c", 0.1839, 0.25, 0.0258], ["Fe", "8d", 0.0072, 0.0006, 0.3557], ["Se", "4c", 0.1334, 0.25, 0.5131], ["Se", "4c", 0.3527, 0.25, 0.7366], ["Se", "4c", 0.4074, 0.25, 0.323]], "relaxed_in": "HSE06+D3", "starting_structure": "a measured one from the Crystallography Open Database"}, "notes_on_the_results": {"notes": ["There are no reliable elastic constants in HSE06+D3. A strained cell lies 4.6 meV per atom lower than it would if its stress were linear in the strain, so the stresses give no reliable elastic constants. That can happen where a strain lets an open shell's orbitals or spins settle into another state, or where the crystal is near an instability.", "A linear fit to the stresses all the same gives, in GPa, C₁₁ = 53.0, C₁₂ = 25.3, C₁₃ = 23.9, C₂₂ = 91.7, C₂₃ = 31.3, C₃₃ = 49.5, C₄₄ = 20.3, C₅₅ = 25.5, C₆₆ = 19.5 (atoms relaxed under strains of about 1%, x along a and y in the plane of a and b). Hill's mean of those gives a bulk modulus of 37.9 GPa and a shear modulus of 20.0 GPa. These numbers may be far off, and don't count as results."]}, "run_times": {"this_calculation": ["HSE06+D3 relaxation in a fixed cell for the elastic constants, 7 runs (48 atoms, 3 k-points, spin-polarised): from 2.5 min (6 steps) to 4.3 min (8 steps) on 32 vCPUs, summing to 23 min."]}}